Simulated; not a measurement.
{"formula": "Sc3Hf2Si4", "space_group": "P4_12_12", "property": "plasma frequency and Fermi velocity", "method": {"name": "r²SCAN", "program": "The DFT code and BoltzTraP2 26.3.1", "known_error": "In our tests on 28 metals, its plasma frequencies missed the measured ones by 13% in the median and were mostly too high, most of all in the magnets Fe and FeSn, at 1.7 and 2.6 times the measured."}, "notes": ["BoltzTraP2 interpolated the bands from 220 irreducible k-points. The sums over the Fermi surface are at 300 K, without spin–orbit coupling. The plasma frequency is Drude's, unscreened. All electrons are taken to have one mean free path λ, which isn't calculated. Correlations that make electrons heavier are left out."], "values": {"plasma_frequency_eV": 1.64, "rms_fermi_velocity_1e5_m_per_s": 1.77, "resistivity_times_mean_free_path_1e-16_ohm_m2": 34.7, "lowest_plasma_frequency_eV": 0.91, "highest_plasma_frequency_eV": 1.9, "resistivity_times_mean_free_path_along_best_axis_1e-16_ohm_m2": 26.3, "resistivity_times_mean_free_path_along_worst_axis_1e-16_ohm_m2": 95.0}, "structure": {"cell": {"a": 7.162, "c": 12.948}, "sites": [["Sc", "4a", 0.1776, 0.1776, 0], ["Sc", "8b", 0.0052, 0.6506, 0.7151], ["Hf", "8b", -0.0012, 0.8578, 0.1232], ["Si", "8b", 0.0529, 0.2988, 0.8129], ["Si", "8b", 0.1476, 0.7926, 0.927]], "relaxed_in": "r²SCAN", "starting_structure": "a calculated one from the Materials Project"}, "ground_state": {"method": "r²SCAN", "program": "dft", "energy_above_hull_meV_per_atom": 26, "magnetic_order": "none"}, "notes_on_the_results": {"notes": ["The plasma frequency is 1.90 eV in the ab plane and 0.91 along c, with a root mean square of 1.64. On their own k-mesh, these sums have 0.60 states per eV and atom at the Fermi level.", "The resistivity times λ is 26.3 × 10⁻¹⁶ Ω m² in the ab plane and 95.0 along c, with a harmonic mean of 34.7."]}, "run_times": {"this_property": ["r²SCAN single point with band energies, 7 runs (36 atoms, 64 k-points): from 42 s (bands at 24 k-points) to 5.5 min (bands at 320 k-points) on 16 vCPUs (AMD EPYC), summing to 22 min.", "BoltzTraP2, band interpolation and Boltzmann transport, 4 runs (36 atoms, 18 bands): from 2 s (24 irreducible k-points) to 3 s (220 irreducible k-points) on 4 vCPUs (AMD EPYC), summing to 9 s.", "Together these used 5.8 vCPU-hours."]}}